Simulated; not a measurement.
{"formula": "Nb4GaC3", "space_group": "P6_3/mmc", "property": "shifts of the vibrations at Γ with pressure", "method": {"name": "harmonic modes at Γ, from force constants by perturbation theory in r²SCAN, in cells with 2% less and more volume, with the shape and atoms relaxed", "program": "The DFT code, with our own scripts for the modes and their slopes", "known_error": "In our only test on a metal, Sb, the slope was nearly twice the measured one, while in 14 insulators without moments, half of 62 measured slopes, all under 10 cm⁻¹ per GPa, were met within 0.4."}, "notes": ["A Grüneisen parameter is −d ln ν/d ln V, and a slope is that times the frequency over the bulk modulus, both at zero pressure and 0 K.", "In our tests, two codes' Grüneisen parameters differed by up to 0.15 for lines above 170 cm⁻¹, and mostly by up to 0.4 for those from 90 to 150, and none under 90 was compared. For a line near 90 cm⁻¹ that pressure softens fast, they were −5.9 and −4.4.", "In our tests on 20 non-magnetic metals in r²SCAN, 1.5 times the k-points along each axis changed the highest line's Grüneisen parameter by 3% or less in 18, and by 10 and 14% in the other two.", "The k-points can move a metal's low modes far: in our tests a denser mesh raised one by half in one metal, and made a large imaginary one real in another."], "caution": "Some of these results are doubtful; see the notes after them.", "structure": {"cell": {"a": 3.153, "c": 23.933}, "sites": [["Nb", "4e", 0, 0, 0.1586], ["Nb", "4f", "1/3", "2/3", 0.0559], ["Ga", "2c", "1/3", "2/3", 0.25], ["C", "2a", 0, 0, 0], ["C", "4f", "1/3", "2/3", 0.6096]], "relaxed_in": "r²SCAN", "starting_structure": "a calculated one, made by putting other elements into a structure from the Materials Project or the Crystallography Open Database and relaxing it with the learned potential PET-OMat"}, "values": {"highest_mode_slope_cm-1_per_GPa": 3.1, "highest_mode_gruneisen_parameter": 1.08, "least_gruneisen_parameter_of_modes_from_50_cm-1": 1.08, "modes": [{"frequency_cm-1": 53, "symmetry": "E2u", "allowed_in": "neither Raman nor infrared", "gruneisen_parameter": 2.4, "slope_cm-1_per_GPa": 0.6, "kinetic_energy_and_motion": "Nb 91%"}, {"frequency_cm-1": 73, "symmetry": "E2g", "allowed_in": "Raman", "gruneisen_parameter": 1.9, "slope_cm-1_per_GPa": 0.6, "kinetic_energy_and_motion": "Ga 55%, Nb 43%"}, {"frequency_cm-1": 79, "symmetry": "B2u", "allowed_in": "neither Raman nor infrared", "gruneisen_parameter": 2.4, "slope_cm-1_per_GPa": 0.8, "kinetic_energy_and_motion": "Nb 91%"}, {"frequency_cm-1": 102, "symmetry": "E1u", "allowed_in": "infrared", "gruneisen_parameter": 3.1, "slope_cm-1_per_GPa": 1.4, "kinetic_energy_and_motion": "Ga 83%, Nb 16%"}, {"frequency_cm-1": 108, "symmetry": "E1g", "allowed_in": "Raman", "gruneisen_parameter": 1.9, "slope_cm-1_per_GPa": 0.9, "kinetic_energy_and_motion": "Nb 95%"}, {"frequency_cm-1": 118, "symmetry": "B1g", "allowed_in": "neither Raman nor infrared", "gruneisen_parameter": 1.1, "slope_cm-1_per_GPa": 0.6, "kinetic_energy_and_motion": "Nb 59%, Ga 38%"}, {"frequency_cm-1": 118, "symmetry": "E2g", "allowed_in": "Raman", "gruneisen_parameter": 2.8, "slope_cm-1_per_GPa": 1.4, "kinetic_energy_and_motion": "Nb 53%, Ga 44%"}, {"frequency_cm-1": 166, "symmetry": "E1u", "allowed_in": "infrared", "gruneisen_parameter": 1.8, "slope_cm-1_per_GPa": 1.3, "kinetic_energy_and_motion": "Nb 97%"}, {"frequency_cm-1": 169, "symmetry": "E2u", "allowed_in": "neither Raman nor infrared", "gruneisen_parameter": 1.7, "slope_cm-1_per_GPa": 1.2, "kinetic_energy_and_motion": "Nb 99%"}, {"frequency_cm-1": 175, "symmetry": "E2g", "allowed_in": "Raman", "gruneisen_parameter": 1.85, "slope_cm-1_per_GPa": 1.4, "kinetic_energy_and_motion": "Nb 99%"}, {"frequency_cm-1": 175, "symmetry": "A1g", "allowed_in": "Raman", "gruneisen_parameter": 1.62, "slope_cm-1_per_GPa": 1.2, "kinetic_energy_and_motion": "Nb 95%"}, {"frequency_cm-1": 178, "symmetry": "E1g", "allowed_in": "Raman", "gruneisen_parameter": 1.79, "slope_cm-1_per_GPa": 1.4, "kinetic_energy_and_motion": "Nb 100%"}, {"frequency_cm-1": 198, "symmetry": "A2u", "allowed_in": "infrared", "gruneisen_parameter": 1.91, "slope_cm-1_per_GPa": 1.6, "kinetic_energy_and_motion": "Ga 61%, Nb 37%"}, {"frequency_cm-1": 237, "symmetry": "B1g", "allowed_in": "neither Raman nor infrared", "gruneisen_parameter": 2.31, "slope_cm-1_per_GPa": 2.4, "kinetic_energy_and_motion": "Ga 53%, Nb 45%"}, {"frequency_cm-1": 262, "symmetry": "B2u", "allowed_in": "neither Raman nor infrared", "gruneisen_parameter": 1.28, "slope_cm-1_per_GPa": 1.5, "kinetic_energy_and_motion": "Nb 99%"}, {"frequency_cm-1": 279, "symmetry": "A2u", "allowed_in": "infrared", "gruneisen_parameter": 1.95, "slope_cm-1_per_GPa": 2.4, "kinetic_energy_and_motion": "Nb 75%, Ga 25%"}, {"frequency_cm-1": 297, "symmetry": "A1g", "allowed_in": "Raman", "gruneisen_parameter": 1.12, "slope_cm-1_per_GPa": 1.4, "kinetic_energy_and_motion": "Nb 100%"}, {"frequency_cm-1": 303, "symmetry": "B1g", "allowed_in": "neither Raman nor infrared", "gruneisen_parameter": 1.35, "slope_cm-1_per_GPa": 1.8, "kinetic_energy_and_motion": "Nb 91%"}, {"frequency_cm-1": 516, "symmetry": "E2u", "allowed_in": "neither Raman nor infrared", "gruneisen_parameter": 1.56, "slope_cm-1_per_GPa": 3.5, "kinetic_energy_and_motion": "C 94%; stretches Nb–C"}, {"frequency_cm-1": 517, "symmetry": "E1u", "allowed_in": "infrared", "gruneisen_parameter": 1.55, "slope_cm-1_per_GPa": 3.5, "kinetic_energy_and_motion": "C 94%; stretches Nb–C"}, {"frequency_cm-1": 584, "symmetry": "B2u", "allowed_in": "neither Raman nor infrared", "gruneisen_parameter": 1.34, "slope_cm-1_per_GPa": 3.4, "kinetic_energy_and_motion": "C 91%; stretches Nb–C"}, {"frequency_cm-1": 584, "symmetry": "A2u", "allowed_in": "infrared", "gruneisen_parameter": 1.35, "slope_cm-1_per_GPa": 3.4, "kinetic_energy_and_motion": "C 91%; stretches Nb–C"}, {"frequency_cm-1": 608, "symmetry": "E1u", "allowed_in": "infrared", "gruneisen_parameter": 1.23, "slope_cm-1_per_GPa": 3.2, "kinetic_energy_and_motion": "C 96%; stretches Nb–C"}, {"frequency_cm-1": 610, "symmetry": "E2u", "allowed_in": "neither Raman nor infrared", "gruneisen_parameter": 1.22, "slope_cm-1_per_GPa": 3.2, "kinetic_energy_and_motion": "C 97%; stretches Nb–C"}, {"frequency_cm-1": 619, "symmetry": "E2g", "allowed_in": "Raman", "gruneisen_parameter": 1.24, "slope_cm-1_per_GPa": 3.3, "kinetic_energy_and_motion": "C 95%; stretches Nb–C"}, {"frequency_cm-1": 619, "symmetry": "E1g", "allowed_in": "Raman", "gruneisen_parameter": 1.22, "slope_cm-1_per_GPa": 3.3, "kinetic_energy_and_motion": "C 95%; stretches Nb–C"}, {"frequency_cm-1": 627, "symmetry": "A1g", "allowed_in": "Raman", "gruneisen_parameter": 1.18, "slope_cm-1_per_GPa": 3.2, "kinetic_energy_and_motion": "C 95%; stretches Nb–C"}, {"frequency_cm-1": 627, "symmetry": "B1g", "allowed_in": "neither Raman nor infrared", "gruneisen_parameter": 1.17, "slope_cm-1_per_GPa": 3.2, "kinetic_energy_and_motion": "C 95%; stretches Nb–C"}, {"frequency_cm-1": 656, "symmetry": "A2u", "allowed_in": "infrared", "gruneisen_parameter": 1.11, "slope_cm-1_per_GPa": 3.2, "kinetic_energy_and_motion": "C 99%; stretches Nb–C"}, {"frequency_cm-1": 658, "symmetry": "B2u", "allowed_in": "neither Raman nor infrared", "gruneisen_parameter": 1.08, "slope_cm-1_per_GPa": 3.1, "kinetic_energy_and_motion": "C 99%; stretches Nb–C"}], "bulk_modulus_GPa": 230, "percent_change_of_axes_for_1_percent_of_volume": {"a": 0.3, "c": 0.39}}, "ground_state": {"method": "r²SCAN", "program": "dft", "energy_above_hull_meV_per_atom": 0, "magnetic_order": "none"}, "notes_on_the_results": {"notes": ["If it's really a metal, free electrons largely hide the infrared lines.", "A separate calculation of its harmonic spectrum, by frozen waves, found no imaginary mode at its own wavevectors."]}, "run_times": {"this_property": ["r²SCAN relaxation in a fixed cell, 5 runs (16 atoms, 768 k-points): from 9 s (2 steps) to 20 s (5 steps) on 16 vCPUs (AMD EPYC), summing to 72 s.", "r²SCAN DFPT Γ-point phonons with their ground state, 3 runs (16 atoms, 768 k-points): 11 to 34 min each on 16 vCPUs, summing to 65 min.", "Together these used 18 vCPU-hours."]}}